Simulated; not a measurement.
{"formula": "Sc6Co2In", "space_group": "Immm", "property": "plasma frequency and Fermi velocity", "method": {"name": "r²SCAN", "program": "The DFT code and BoltzTraP2 26.3.1", "known_error": "In our tests on 28 metals, its plasma frequencies missed the measured ones by 13% in the median and were mostly too high, most of all in the magnets Fe and FeSn, at 1.7 and 2.6 times the measured."}, "notes": ["BoltzTraP2 interpolated the bands from 677 irreducible k-points. The sums over the Fermi surface are at 300 K, without spin–orbit coupling. The plasma frequency is Drude's, unscreened. All electrons are taken to have one mean free path λ, which isn't calculated. Correlations that make electrons heavier are left out.", "These are the figures of the magnetic order that is given, and can change much with that order.", "The remaining notes are on the crystal's structure and ground state.", "r²SCAN puts the magnetic metals Cr, Fe and Co too low in energy beside many of their compounds, so one that has been made can seem unstable, most of all where that element is among its competing phases.", "r²SCAN can give a metal moments that are too large, or that the real one lacks, and can choose the wrong order."], "values": {"plasma_frequency_eV": 1.54, "rms_fermi_velocity_1e5_m_per_s": 1.58, "resistivity_times_mean_free_path_1e-16_ohm_m2": 36.1, "lowest_plasma_frequency_eV": 1.45, "highest_plasma_frequency_eV": 1.67, "resistivity_times_mean_free_path_along_best_axis_1e-16_ohm_m2": 30.6, "resistivity_times_mean_free_path_along_worst_axis_1e-16_ohm_m2": 40.5, "spin_polarisation_of_current_percent": -13}, "structure": {"cell": {"a": 8.879, "b": 8.88, "c": 9.284}, "sites": [["Sc", "8l", 0, 0.2029, 0.1874], ["Sc", "8m", 0.2815, 0, 0.2339], ["Sc", "8n", 0.309, 0.2864, 0], ["Co", "4e", 0.1254, 0, 0], ["Co", "4i", 0, 0, 0.3835], ["In", "2b", 0, 0.5, 0.5], ["In", "2d", 0.5, 0, 0.5]], "relaxed_in": "r²SCAN", "starting_structure": "a calculated one from the Materials Project"}, "ground_state": {"method": "r²SCAN", "program": "dft", "energy_above_hull_meV_per_atom": 18, "magnetic_order": "ferrimagnetic"}, "notes_on_the_results": {"notes": ["The plasma frequency is 1.67 eV along c, 1.47 along b and 1.45 along a, with a root mean square of 1.54.", "The resistivity times λ is 30.6 × 10⁻¹⁶ Ω m² along c, 38.8 along b and 40.5 along a, with a harmonic mean of 36.1.", "The mean plasma frequency is 1.01 eV for the majority spin and 1.15 eV for the minority spin, which add in squares. In these sums the two spins have 0.35 and 0.38 states per eV and atom, with root-mean-square velocities of 1.51 and 1.65 × 10⁵ m/s. With one relaxation time, the current's spin polarisation is 13%, in favour of the minority spin."]}, "run_times": {"this_property": ["r²SCAN single point with band energies, 8 runs (18 atoms, 256 k-points, spin-polarised): from 57 s (bands at 38 k-points) to 3.4 min (bands at 320 k-points) on 16 vCPUs (AMD EPYC), summing to 16 min.", "BoltzTraP2, band interpolation and Boltzmann transport, 4 runs (18 atoms, 20 bands): from 6 s (38 irreducible k-points) to 9 s (677 irreducible k-points) on 4 vCPUs, summing to 30 s.", "Together these used 4.3 vCPU-hours."]}}